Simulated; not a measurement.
{"formula": "CsCd2MnI8", "space_group": "P-1", "property": "magnetic ground state among collinear orders", "method": {"name": "r²SCAN+U+rVV10 (U = 1.7 eV on Mn)", "program": "dft", "known_error": "On oxides and halides with a U in our tests, it told rightly whether a magnet has a net moment or is an antiferromagnet in 158 of 184, missed measured ordered moments by 0.3 μB on average, and gave an order to 10 of 11 that really have none. Its competing phases and elements may have used any of our builds. Put on one zero, their energies agreed within 0.13 meV per atom in nine of ten, but about one magnetic run in fifty ended in another state."}, "notes": ["The moments are spins alone, and a site's is that within a sphere whose radius is about 0.4 of its atom's shortest bond.", "A label such as I1 counts that element's sites, in the structure's order.", "The values with spin–orbit coupling rest on a further run, with no atom moved and the spins started along c. All the others leave it out.", "In our tests on five chlorides and bromides, the gap in r²SCAN with a U was up to 1.5 eV too narrow.", "With spin–orbit coupling a gap in r²SCAN+U+rVV10 is usually too narrow, so it needn't be nearer the real one than the gap without."], "caution": "Some of these results are doubtful; see the notes after them.", "structure": {"cell": {"a": 7.029, "b": 7.589, "c": 10.109, "alpha": 93.21, "beta": 100.22, "gamma": 111.57}, "sites": [["Cs", "1a", 0, 0, 0], ["Cd", "2i", 0.3702, 0.7753, 0.6928], ["Mn", "1b", 0, 0, 0.5], ["I", "2i", 0.1436, 0.732, 0.419], ["I", "2i", 0.2715, 0.2862, 0.3418], ["I", "2i", 0.3275, 0.1424, 0.726], ["I", "2i", 0.2729, 0.6397, 0.9287]], "relaxed_in": "r²SCAN+U+rVV10 (U = 1.7 eV on Mn)", "starting_structure": "a calculated one from the Alexandria database"}, "values": {"magnetic_order": "ferromagnetic", "kind_of_order_is_decided_in_this_method": false, "net_moment_μB_per_formula_unit": 4.0, "magnetisation_T": 0.095, "site_moments_μB": {"Mn": 4.31, "I1": -0.07, "I3": -0.08, "I4": -0.04}, "with_spin_orbit": {"sizes_of_spin_moments_μB": {"Mn": 4.33}, "net_spin_moment_μB_per_formula_unit": 4.08}, "without_it_on_the_same_k_points": {"sizes_of_spin_moments_μB": {"Mn": 4.31}, "net_spin_moment_μB_per_formula_unit": 4.0}, "list_of_orders": [{"order": "spins opposed in none of the Mn–Mn pairs at 7.03 Å, none at 7.59 Å and all at 10.11 Å", "energy_meV_per_magnetic_atom": -0.2}, {"order": "parallel spins", "energy_meV_per_magnetic_atom": 0}, {"order": "spins opposed in all of the Mn–Mn pairs at 7.03 Å, none at 7.59 Å and all at 10.11 Å", "energy_meV_per_magnetic_atom": 0.5}, {"order": "spins opposed in all of the Mn–Mn pairs at 7.03 Å, none at 7.59 Å and none at 10.11 Å", "energy_meV_per_magnetic_atom": 1.3}]}, "ground_state": {"method": "r²SCAN+U+rVV10", "program": "dft", "energy_above_hull_meV_per_atom": 105}, "notes_on_the_results": {"notes": ["By their coarse meshes of k-points, the list's energies can be several meV off.", "The crystal's relaxation moved far from the starting structure.", "The crystal's strongest bonds, judged by their lengths, formed layers before its relaxation, and now form a three-dimensional network.", "The magnetic order is undecided, since the lowest states are too close to rank with confidence. One of them has opposed spins and no net moment, and the values are for another.", "This is the lowest state found from 13 collinear starts. The list's distances and energies, per Mn, are from rougher runs with fewer k-points, on the structure relaxed from parallel spins. With the full k-points, and relaxed only where that promised a gain, the best other state lies 0.4 meV per Mn higher. The gap depends on the order: in r²SCAN+U+rVV10 and on the same k-points, another state, with opposed spins and no net moment, has a gap that is 0.10 eV wider. The list leaves out further states, from +2.8 up.", "The electrons with a U may settle in several states, and this is the lowest that a search found in this cell."]}}